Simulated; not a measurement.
{"formula": "HgCdO2", "space_group": "C2/m", "property": "point defect", "of": {"defect": "Hg on Cd's site"}, "method": {"name": "DD-RSH-CAM supercell at one k-point, with the atoms relaxed from where r²SCAN left them after a search in PBEsol, and corrected for its size, with r²SCAN's changes of energy in a larger supercell of 128 atoms", "program": "VASP 6.6.1, with our DFT code for the band gap and the permittivities, and pydefect 0.10.1 for the correction", "known_error": "This sort of defect wasn't checked systematically, but donors' levels deeper than 0.1 eV were 0.4 eV from measured ones on average, and anion vacancies' 0.2 eV; those tests had no larger supercell and no relaxation in the hybrid."}, "notes": ["Charges from +2 to −2 were calculated, in a supercell of 64 atoms whose images lie 10.5 Å apart. There, at one mean-value k-point, away from Γ, VASP relaxed 24 defect structures with PBEsol, and then, with r²SCAN, the best at each charge that the defect held. A relaxation stops, often at its first step in the second functional, once it is predicted to gain under 4 meV more in the first or 8 meV in the second, and that gain is counted. One that runs out of steps may have up to 50 meV left. The size correction (after Kumagai and Oba) uses a static permittivity of 7.7 to 10.9 by axis.", "An electron that might trap itself beside it wasn't sought. Only the nearest neighbours are listed, so longer bonds may be left out.", "In our tests on nine oxides of Zn, Cd or main-group metals, DD-RSH-CAM's gap was always wider than the measured one, by 0.7 eV on average. So this gap may be too wide, and levels may lie nearer one edge or both than is given.", "The remaining notes are on the crystal's structure and ground state.", "The gap of an oxide of Zn, Cd, In or tetravalent Sn in r²SCAN is often half the real one."], "caution": "Some of these results are doubtful; see the notes after them.", "values": {"host_band_gap_eV": 2.87, "stable_charges": [1, 0], "transition_levels": [{"charges": "+1/0", "above_valence_band_eV": 0.79, "below_conduction_band_eV": 2.08}], "capture_of_a_carrier": {"charge_before": 1, "captures": "electron", "zero_phonon_line_eV": 2.08, "relaxation_energy_eV": 0.55, "mean_phonon_energy_meV": 54, "huang_rhys_factor": 10.1, "classical_barrier_to_nonradiative_capture_eV": 1.07, "emission_peak_if_radiative_eV": 1.53, "emission_width_at_300_K_eV": 0.46}}, "structure": {"cell": {"a": 6.036, "b": 3.473, "c": 6.241, "beta": 99.71}, "sites": [["Hg", "2a", 0, 0, 0], ["Cd", "2d", 0, 0.5, 0.5], ["O", "4i", 0.1336, 0, 0.3123]], "relaxed_in": "r²SCAN", "starting_structure": "a calculated one from the Materials Project"}, "ground_state": {"method": "r²SCAN", "program": "our DFT code", "energy_above_hull_meV_per_atom": 0, "magnetic_order": "none"}, "notes_on_the_results": {"notes": ["The perfect crystal gains by a distortion that a defect or a carrier set off in another calculation, so it is probably unstable at 0 K, and these numbers are for the undistorted form.", "VASP then relaxed the perfect cell and three of the defect's structures in DD-RSH-CAM, on the same lattice. The perfect cell's atoms moved by up to 0.01 Å, which gained 0.07 eV, and the defect's structures were given the same moves beforehand. The valence-band top is the perfect cell's highest level, moved by r²SCAN's step from its k-point to the true top. The gap of 2.87 eV is DD-RSH-CAM's by our DFT code on r²SCAN's structure, plus the 0.05 eV by which relaxing widened it at the cell's k-point. These values leave out spin–orbit coupling, which widens the ground state's gap by 0.04 eV. DD-RSH-CAM's share of exact exchange falls from 100% at short range to 19% at long range, which is the inverse of the crystal's electronic permittivity, and is half way between at 0.4 Å.", "With r²SCAN, VASP also relaxed the states that are stable or nearly so in a larger supercell, of 128 atoms whose images lie 13.9 Å apart, and corrected them likewise. That changed their energies by +0.01 eV at +1 and 0.00 eV at 0. DD-RSH-CAM wasn't run in that cell, and its energies at those charges are given the same changes.", "As the Fermi level rises through the gap, the defect's charge goes from +1 to 0. (+1/0) lies 0.79 eV above the valence-band top and 2.08 eV below the conduction-band bottom. No negative state was found to be stable in the gap.", "Counting from the valence-band top, the study from r²SCAN's energies, in HSE06's gap of 1.9 eV, has (+1/0) at 0.33 eV. That puts (+1/0) 1.61 eV below HSE06's conduction-band bottom. That study's energy at a charge of +1 isn't plain r²SCAN's, whose self-interaction tends to spread a carrier. The trapped hole's energy is taken from its orbital, as calculated in the same structure without that carrier.", "At a charge of 0, it has 6 O at 2.38 Å, where Cd had 6 O at 2.32 Å. At a charge of +1, with one unpaired electron and 90% of the atoms' spin on four O and one Hg, it has 6 O at 2.21 to 2.42 Å, where Cd had 6 O at 2.32 Å.", "At a charge of +2 it can rearrange, but the best such structure that was found misses being stable by 0.02 eV where it comes nearest: it has 6 O at 2.24 to 2.53 Å, where Cd had 6 O at 2.32 Å, and lies 0.4 Å off the site, and 2 O atoms have moved 1.1 Å off their sites, and two O have formed a bond of 1.46 Å.", "The defect's own relaxation in DD-RSH-CAM gained 0.13 eV at +2, 0.03 eV at +1 and 0.00 eV at 0. With self-interaction taken out, the study in r²SCAN traps a hole 0.33 eV from the valence-band top, at a charge of +1. Methods can differ by half an eV or more on such a carrier, even on one structure.", "At a charge of +1 the defect can capture an electron from the conduction-band bottom, which frees 2.08 eV. The atoms then move, by 2.9 amu^½ Å in mass-weighted distance, and give 0.55 eV to phonons, so the emission peaks at 1.53 eV. Of that relaxation, 0.14 eV is the correction for the cell's size, mostly for the ions' polarisation beyond it. The motion and its forces are only those within the cell. By the forces that set off that motion, the phonons' mean energy is 54 meV, and so the Huang–Rhys factor is 10. That makes the band 0.41 eV wide at half its height in the cold, and 0.46 eV at 300 K. The two states' parabolas cross 1.1 eV up, which is the classical barrier to capture without light. Any error in DD-RSH-CAM's gap passes into these energies. Stiff modes rule the phonons' mean energy, so the Huang–Rhys factor is a lower bound. This hybrid's light wasn't checked against measurement."]}, "run_times": {"this_property": ["Our DFT code, r²SCAN DFPT permittivity and Born charges with their ground state (4 atoms, 324 k-points, further k-points of its own for the field's response): 33 s on 16 vCPUs (Intel Xeon).", "Our DFT code, RPA@r²SCAN dielectric matrix at one q-point with its ground state (4 atoms, 9 k-points, 579 empty bands, 150 eV screening cutoff): 7 s on 4 vCPUs (AMD EPYC).", "Our DFT code, DD-RSH-CAM single point (4 atoms, 256 k-points): 39 s on 16 vCPUs (AMD EPYC).", "Our DFT code, r²SCAN single point (4 atoms, 147 k-points): 7 s on 4 vCPUs (AMD EPYC).", "Our DFT code, HSE06 single point (4 atoms, 256 k-points): 23 s on 16 vCPUs (AMD EPYC).", "Our DFT code, r²SCAN single point with band energies (4 atoms, 288 k-points, bands at 4 k-points): 6 s on 4 vCPUs (AMD EPYC).", "Our DFT code, r²SCAN DFPT Γ-point phonons, permittivity and Born charges with their ground state (4 atoms, 324 k-points, further k-points of its own for the field's response): 33 s on 16 vCPUs (Intel Xeon).", "pydefect, finite-size charge corrections, 29 runs: 2 to 4 s each on 4 vCPUs, summing to 80 s.", "Its runs, timed or not, include those on the perfect crystal, and the semilocal search for the defect's structures."]}}